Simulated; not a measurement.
{"material": "amorphous SiO₂/largely crystalline HfO₂ with an oxide layer of 75% Ge and 25% Ce", "family": "dipole layers between amorphous silica and largely crystalline hafnia", "design": {"dopant": "Ge", "codopant": "Ce", "share": 25}, "added_cations_1e14_per_cm2": {"Ce": 1.81, "Ge": 5.44}, "method": "Learned potentials made this structure. NEP89 quenched the two films, and PET-MAD relaxed them, and then, with every mass set to 25 u, melted the middle of the stack at 5000 K, held it at 3200 K for 4.5 ps, cooled it to 1400 K in 9 ps and then to 100 K, and relaxed it. r²SCAN at 500 eV (PAW, Γ point, dipole correction) then relaxed it for up to 12 steps, towards 0.12 eV/Å. Atoms tagged 0 stayed where the potentials put them, and those tagged 2 moved as one body. The undoped stacks' and crystalline oxides' values were calculated beforehand in the DFT code, with the same PAW files. A threshold shift is the vacuum step of a blank, which is the same stack with a layer of HfO₂, less this stack's.", "check_against_measurements": "This method missed its check: for six elements, differences between mean shifts were 0.32 V off, where 0.25 was allowed and predicting no change gives 0.44. That supports a large change's direction, and not its size. The other quantities are unchecked. No measured shift was compared for Ce. No measured shift was compared for Ge.", "limits": "There is no silicon channel, gate metal or fixed charge, and the layer was put at the interface by hand. The potentials have no explicit long-range electrostatics. PET-MAD's energies favour large dipoles more than r²SCAN's do, so it probably exaggerates differences between layers. The slab's free faces can set its gap. The melt's height is fixed by an assumed volume for each oxide, which the added thickness mostly repeats.", "note": "This is one small glass. Its step scatters from glass to glass by 0.6 to 1.2 V, depending on the layer, so only the mean of many is a prediction. A state's shares are as the DFT code divides it among the atoms, and another division would give other shares.", "zero_of_the_shifts": "The blank only adds HfO₂ to HfO₂, which should shift nothing, yet its vacuum step lies 0.26 ± 0.05 V from that of the stack with no layer, for an unknown cause. So the zero of these shifts is unsure by about that much, and those from the blank were mostly more negative than the measured ones.", "threshold_shift_of_all_cells_V": {"mean": -0.281, "standard_error": 0.07, "cells": 121, "mean_from_the_stack_with_no_layer": -0.006}, "r2SCAN": {"vacuum_step_hafnia_less_silica_eV": -0.937, "slab_gap_eV": 0.688, "highest_filled_state_shares": {"O": 0.95, "Si": 0.0, "Hf": 0.05, "Ce": 0.0, "Ge": 0.0}, "lowest_empty_state_shares": {"O": 0.04, "Si": 0.0, "Hf": 0.0, "Ce": 0.95, "Ge": 0.0}, "threshold_shift_V": -0.451, "largest_force_left_eV_per_angstrom": 0.111, "dopants": {"Ce": {"effective_coordination_number": 5.22, "oxygen_bond_angstrom": 2.285, "share_of_its_oxygens_on_Si": 0.18, "share_of_its_oxygens_on_Hf": 0.64}, "Ge": {"effective_coordination_number": 4.08, "oxygen_bond_angstrom": 1.766, "share_of_its_oxygens_on_Si": 0.36, "share_of_its_oxygens_on_Hf": 0.5}}, "Si_O_Si_bridges": 43, "oxygens_on_one_Si": 11, "O_O_bonds": 0}, "structure_from_the_learned_potentials": {"cell_angstrom": [10.5, 10.5, 29.0], "elements": "O O O Si O O Si Si O O O O O O Si O O Si Si O O O Si O O Si Si Si Si O O O Si Si O O O O O O O O O Si O Si O O O O O O Si Si Si O Si O Si O Si O O Si O Si Si O O O O O O O Hf O O O Hf O O O Hf O O O O Hf Hf Hf O Hf Hf Hf O Hf Hf O Hf O Hf Hf O O O Hf Hf O O O O O Hf O O O Hf O O O Hf Hf O Hf O Hf Hf O O O O O O O O O Hf O O O O O O O Ce Ge Ge Ge O O Ge O Ce O O O O O O O Ge O O Ge O O O O", "tags": "001010111011001110000110000011110101011110001100110011000111111100001100212122211211121222112121112111212212211112122212222121111112221122221212111111111111111111111111", "positions_angstrom": [[1.993, 1.491, 8.824], [4.124, 2.274, 7.427], [3.546, 10.483, 10.529], [9.264, 4.665, 5.903], [8.744, 8.904, 10.063], [5.684, 2.677, 5.396], [4.502, 9.614, 9.475], [5.322, 3.519, 9.839], [8.025, 0.856, 10.193], [8.797, 4.752, 7.458], [9.895, 7.427, 11.841], [1.687, 6.305, 10.046], [2.145, 7.383, 7.888], [10.11, 0.345, 8.58], [7.517, 4.897, 13.778], [9.299, 9.942, 12.402], [3.717, 3.602, 9.517], [0.971, 0.713, 7.817], [4.201, 2.12, 5.822], [4.209, 0.537, 5.46], [8.827, 8.846, 5.913], [1.329, 0.503, 11.625], [8.694, 10.278, 9.178], [0.707, 1.694, 6.534], [6.186, 9.282, 5.892], [2.077, 8.446, 6.655], [9.853, 7.606, 6.223], [4.667, 9.713, 6.28], [2.626, 10.085, 11.809], [5.435, 4.02, 11.359], [7.911, 3.94, 12.475], [6.394, 4.401, 8.961], [0.854, 7.152, 8.852], [9.107, 3.645, 11.411], [7.365, 2.613, 7.527], [4.878, 3.163, 18.083], [4.688, 10.034, 7.869], [3.867, 8.116, 9.695], [1.073, 8.556, 9.727], [0.997, 6.186, 13.539], [2.468, 8.454, 11.868], [10.065, 7.369, 7.849], [2.804, 2.816, 5.249], [7.881, 3.848, 8.444], [3.387, 5.026, 12.674], [6.461, 0.829, 10.666], [1.689, 9.894, 7.259], [1.978, 3.761, 7.526], [9.775, 2.244, 11.79], [6.399, 6.135, 13.749], [3.549, 8.567, 5.979], [7.71, 10.076, 7.916], [4.128, 9.374, 14.305], [10.115, 6.069, 12.679], [2.926, 2.761, 8.394], [8.186, 3.61, 5.23], [1.425, 3.113, 6.14], [5.942, 9.856, 10.162], [8.808, 8.607, 11.666], [3.904, 2.35, 13.684], [6.506, 7.772, 13.708], [6.18, 1.113, 12.215], [5.721, 1.956, 9.77], [2.402, 7.802, 10.39], [9.304, 6.249, 5.486], [7.235, 2.443, 5.904], [7.643, 9.903, 6.305], [7.726, 0.898, 5.614], [8.694, 3.606, 9.829], [8.892, 5.884, 13.709], [0.268, 4.088, 5.57], [0.856, 7.983, 5.671], [8.62, 4.98, 23.717], [9.702, 8.53, 20.127], [2.076, 3.228, 23.342], [1.967, 2.625, 16.453], [8.618, 1.481, 23.713], [0.605, 10.229, 21.956], [9.991, 8.478, 22.243], [4.721, 1.432, 20.085], [9.633, 2.233, 16.011], [0.603, 3.23, 21.954], [6.155, 1.479, 14.198], [7.665, 3.58, 17.805], [5.941, 2.376, 16.049], [3.328, 10.236, 21.758], [4.661, 8.439, 20.116], [2.077, 10.229, 23.344], [2.077, 6.727, 23.337], [7.328, 6.728, 23.345], [5.092, 10.452, 15.024], [3.609, 3.14, 19.666], [4.743, 8.48, 22.24], [3.72, 10.161, 19.506], [3.371, 8.48, 23.71], [8.789, 10.25, 19.475], [4.904, 6.629, 19.225], [4.989, 8.35, 13.402], [7.324, 3.228, 23.342], [9.949, 0.166, 17.87], [8.789, 3.202, 19.588], [0.858, 1.692, 17.957], [0.928, 1.479, 23.77], [7.43, 8.194, 12.425], [3.371, 4.978, 23.708], [9.991, 1.479, 22.242], [9.245, 0.246, 15.734], [6.18, 8.482, 23.77], [5.853, 3.227, 21.952], [1.342, 3.338, 13.823], [10.007, 1.609, 20.026], [6.757, 6.08, 19.479], [6.412, 8.929, 17.044], [3.33, 6.73, 21.754], [8.905, 6.857, 17.64], [5.855, 6.73, 21.955], [4.738, 1.478, 22.242], [0.93, 4.981, 23.767], [3.047, 4.987, 15.381], [8.579, 10.229, 21.759], [7.326, 10.229, 23.342], [9.989, 4.979, 22.243], [8.621, 8.479, 23.715], [6.2, 1.575, 17.928], [0.93, 8.476, 23.768], [8.528, 6.867, 19.583], [2.106, 1.747, 14.677], [7.516, 1.471, 19.447], [9.466, 5.07, 20.081], [1.543, 0.119, 16.323], [7.738, 4.444, 15.394], [8.578, 6.729, 21.759], [0.605, 6.728, 21.948], [6.179, 4.978, 23.767], [7.489, 8.838, 18.793], [2.74, 8.907, 18.272], [4.742, 4.978, 22.238], [6.177, 1.478, 23.768], [3.324, 3.224, 21.755], [3.37, 1.48, 23.718], [4.487, 4.867, 20.197], [8.575, 3.232, 21.758], [10.201, 5.274, 16.093], [5.857, 10.23, 21.949], [1.792, 4.934, 17.247], [9.019, 3.805, 16.547], [4.588, 3.781, 12.843], [10.338, 0.795, 12.481], [10.144, 3.473, 18.031], [1.869, 3.613, 18.927], [2.125, 4.904, 13.875], [1.157, 7.394, 16.733], [5.448, 4.51, 16.416], [3.125, 10.341, 13.375], [3.651, 5.544, 17.901], [0.343, 0.796, 14.153], [5.114, 10.338, 17.948], [6.906, 8.314, 15.177], [9.619, 8.682, 15.554], [7.502, 0.249, 16.903], [2.08, 8.959, 16.685], [7.957, 0.834, 14.364], [2.34, 1.102, 19.115], [9.931, 7.133, 16.292], [5.976, 3.768, 13.957], [10.18, 4.845, 11.613], [3.236, 8.59, 15.402], [5.533, 7.183, 17.38]]}, "structure_after_r2SCAN": {"cell_angstrom": [10.5, 10.5, 29.0], "elements": "O O O Si O O Si Si O O O O O O Si O O Si Si O O O Si O O Si Si Si Si O O O Si Si O O O O O O O O O Si O Si O O O O O O Si Si Si O Si O Si O Si O O Si O Si Si O O O O O O O Hf O O O Hf O O O Hf O O O O Hf Hf Hf O Hf Hf Hf O Hf Hf O Hf O Hf Hf O O O Hf Hf O O O O O Hf O O O Hf O O O Hf Hf O Hf O Hf Hf O O O O O O O O O Hf O O O O O O O Ce Ge Ge Ge O O Ge O Ce O O O O O O O Ge O O Ge O O O O", "tags": "001010111011001110000110000011110101011110001100110011000111111100001100212122211211121222112121112111212212211112122212222121111112221122221212111111111111111111111111", "positions_angstrom": [[1.993, 1.491, 8.824], [4.124, 2.274, 7.427], [3.649, 10.554, 10.499], [9.264, 4.665, 5.903], [8.786, 8.935, 10.028], [5.684, 2.677, 5.396], [4.555, 9.629, 9.469], [5.344, 3.517, 9.814], [8.063, 0.895, 10.173], [8.797, 4.752, 7.458], [10.058, 7.497, 11.717], [1.693, 6.364, 10.075], [2.145, 7.383, 7.888], [10.11, 0.345, 8.58], [7.726, 5.067, 13.744], [9.56, 10.015, 12.319], [3.734, 3.592, 9.523], [0.971, 0.713, 7.817], [4.201, 2.12, 5.822], [4.209, 0.537, 5.46], [8.827, 8.846, 5.913], [1.535, 0.7, 11.631], [8.7, 10.302, 9.162], [0.707, 1.694, 6.534], [6.186, 9.282, 5.892], [2.077, 8.446, 6.655], [9.853, 7.606, 6.223], [4.667, 9.713, 6.28], [2.764, 10.192, 11.805], [5.57, 4.014, 11.323], [8.051, 4.049, 12.473], [6.392, 4.41, 8.922], [0.854, 7.152, 8.852], [9.205, 3.716, 11.375], [7.365, 2.613, 7.527], [5.31, 3.377, 18.004], [4.688, 10.034, 7.869], [3.867, 8.159, 9.7], [1.072, 8.599, 9.683], [1.186, 6.314, 13.384], [2.488, 8.58, 11.85], [10.065, 7.369, 7.849], [2.804, 2.816, 5.249], [7.881, 3.848, 8.444], [3.582, 5.168, 12.613], [6.505, 0.85, 10.644], [1.689, 9.894, 7.259], [1.978, 3.761, 7.526], [9.871, 2.319, 11.753], [6.628, 6.318, 13.822], [3.549, 8.567, 5.979], [7.71, 10.076, 7.916], [4.4, 9.565, 14.275], [10.295, 6.154, 12.555], [2.926, 2.761, 8.394], [8.186, 3.61, 5.23], [1.425, 3.113, 6.14], [6.001, 9.864, 10.159], [8.992, 8.696, 11.614], [4.12, 2.51, 13.692], [6.751, 7.953, 13.714], [6.291, 1.172, 12.198], [5.74, 1.955, 9.743], [2.388, 7.886, 10.388], [9.304, 6.249, 5.486], [7.235, 2.443, 5.904], [7.643, 9.903, 6.305], [7.726, 0.898, 5.614], [8.706, 3.642, 9.824], [9.098, 6.02, 13.617], [0.268, 4.088, 5.57], [0.856, 7.983, 5.671], [9.201, 5.214, 23.596], [10.244, 8.753, 19.994], [2.657, 3.461, 23.22], [2.322, 2.879, 16.396], [9.199, 1.715, 23.591], [1.185, 10.462, 21.834], [10.572, 8.711, 22.121], [5.276, 1.657, 19.939], [9.908, 2.475, 15.842], [1.183, 3.463, 21.832], [6.43, 1.661, 14.142], [8.084, 3.812, 17.753], [6.327, 2.557, 16.02], [3.908, 10.469, 21.636], [5.192, 8.676, 19.993], [2.657, 10.462, 23.222], [2.658, 6.961, 23.215], [7.908, 6.962, 23.223], [5.346, 10.68, 14.952], [4.047, 3.341, 19.574], [5.324, 8.714, 22.118], [4.194, 10.375, 19.426], [3.952, 8.714, 23.588], [9.286, 10.46, 19.388], [5.386, 6.829, 19.168], [5.241, 8.517, 13.39], [7.904, 3.461, 23.22], [10.394, 0.409, 17.757], [9.29, 3.442, 19.481], [1.32, 1.9, 17.938], [1.509, 1.713, 23.648], [7.642, 8.31, 12.411], [3.952, 5.211, 23.586], [10.571, 1.712, 22.12], [9.564, 0.489, 15.644], [6.76, 8.716, 23.648], [6.433, 3.461, 21.83], [1.546, 3.491, 13.788], [10.563, 1.863, 19.892], [7.242, 6.3, 19.406], [6.851, 9.126, 17.032], [3.91, 6.964, 21.632], [9.232, 7.071, 17.522], [6.436, 6.964, 21.834], [5.319, 1.711, 22.12], [1.51, 5.215, 23.646], [3.231, 5.24, 15.293], [9.159, 10.462, 21.637], [7.907, 10.462, 23.22], [10.569, 5.212, 22.121], [9.202, 8.712, 23.594], [6.638, 1.778, 17.94], [1.511, 8.709, 23.646], [9.012, 7.097, 19.498], [2.356, 1.917, 14.648], [8.036, 1.702, 19.393], [10.002, 5.309, 19.938], [1.997, 0.37, 16.279], [8.022, 4.621, 15.344], [9.158, 6.962, 21.638], [1.186, 6.962, 21.826], [6.759, 5.212, 23.645], [7.962, 9.062, 18.774], [3.077, 9.178, 18.271], [5.322, 5.212, 22.116], [6.758, 1.712, 23.646], [3.905, 3.458, 21.633], [3.95, 1.714, 23.596], [4.982, 5.065, 20.077], [9.155, 3.466, 21.636], [10.554, 5.504, 15.989], [6.438, 10.463, 21.827], [2.147, 5.166, 17.199], [9.386, 4.035, 16.447], [4.768, 3.927, 12.83], [10.522, 0.916, 12.455], [10.588, 3.678, 17.876], [2.298, 3.899, 18.893], [2.305, 5.06, 13.804], [1.487, 7.641, 16.732], [5.824, 4.683, 16.375], [3.344, 10.452, 13.338], [4.16, 5.694, 17.725], [0.591, 0.924, 14.11], [5.545, 10.532, 17.864], [7.22, 8.563, 15.128], [9.964, 8.906, 15.483], [7.903, 0.462, 16.891], [2.435, 9.19, 16.671], [8.22, 0.98, 14.28], [2.881, 1.417, 19.056], [10.288, 7.361, 16.203], [6.153, 3.979, 13.959], [10.296, 4.904, 11.522], [3.58, 8.761, 15.412], [5.981, 7.381, 17.331]]}, "run_times": ["melt and quench of 2 cells with the learned potential PET-MAD, 64 runs (168 atoms): 2,099 to 6,248 s each on 4 vCPUs (AMD EPYC, Intel Xeon).", "r²SCAN relaxation, 127 runs (168 atoms): 336 to 10,335 s each on 16 vCPUs (AMD EPYC, Intel Xeon).", "HSE06 single point, 4 runs (168 atoms): 605 to 1,280 s each on 16 vCPUs (AMD EPYC, Intel Xeon)."]}